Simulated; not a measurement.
{"formula": "KMgBe2F8", "space_group": "P-1", "property": "band gap", "method": {"name": "HSE06, without phonons or spin–orbit coupling", "program": "dft", "known_error": "We have no test on such magnets, and in our tests on 44 magnetic insulators of 3d metals HSE06 missed the measured gap by 0.7 eV on average."}, "notes": ["The least direct gap is taken within one spin.", "Coordinates of k are in the reciprocal axes of the conventional cell.", "The remaining notes are on the crystal's structure and ground state.", "r²SCAN can choose the wrong magnetic order, or give one to a crystal that really has none."], "caution": "The crystal's structure or ground state is in some doubt; see the notes after the results.", "structure": {"cell": {"a": 4.928, "b": 4.96, "c": 7.269, "alpha": 104.16, "beta": 96, "gamma": 118.24}, "sites": [["K", "1a", 0, 0, 0], ["Mg", "1f", 0.5, 0, 0.5], ["Be", "2i", 0.2611, 0.4629, 0.717], ["F", "2i", 0.0736, 0.8275, 0.3264], ["F", "2i", 0.2836, 0.761, 0.6798], ["F", "2i", 0.383, 0.6041, 0.9631], ["F", "2i", 0.4949, 0.6142, 0.3463]], "relaxed_in": "r²SCAN", "starting_structure": "a calculated one from the Alexandria database"}, "values": {"band_gap_eV": 2.95, "gap_type": "indirect, but nearly direct", "valence_top_at": "zone-boundary point k = (0.5, 0, 0)", "conduction_bottom_at": "zone-boundary point k = (0.5, −0.5, 0)", "least_direct_gap_eV": 2.97, "least_direct_gap_at": "zone-boundary point k = (0.5, −0.5, 0)", "sizes_of_the_largest_moments_within_atomic_spheres_μB": {"F": 0.44}}, "ground_state": {"method": "r²SCAN", "program": "dft", "energy_above_hull_meV_per_atom": 62, "band_gap_eV": 1.22, "magnetic_order": "ferromagnetic", "kind_of_order_is_decided_in_this_method": false}, "notes_on_the_results": {"notes": ["Both edges belong to the minority spin.", "The remaining notes are on the crystal's structure and ground state.", "The crystal's relaxation began in space group R-3 with 12 atoms in the primitive cell, and didn't keep that symmetry.", "The magnetic order is undecided, since the lowest states are too close to rank with confidence."]}, "run_times": {"this_property": ["HSE06 single point with band energies (12 atoms, 60 k-points, bands at 7 k-points, spin-polarised): 53 s on 16 vCPUs (Intel Xeon)."]}}